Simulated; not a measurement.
{"formula": "C10H8FNO4", "space_group": "P-1", "property": "orbital make-up of the electronic states", "method": {"name": "r²SCAN+rVV10, with Löwdin's projections of the states", "program": "our DFT code", "known_error": "In our tests on 61 crystals, our DFT code and VASP agreed within 0.05 eV on a centre and 1 point on a share nine times in ten, but another choice of orbitals often changes a share by 10 to 60% of itself, and typically moves a centre by 0.1 eV, or by 0.3 for an early metal's d and 0.7 for a metal's p."}, "notes": ["Our DFT code projects the states on free atoms' orbitals, made orthogonal by Löwdin's method, and our own script averages over energy, so counts and shares are approximate.", "A shell's centre is the mean energy of the middle 80% of its filled states, over all its element's atoms, and its marks are the means around their 10% and 90% points. Its count includes its share of the bonds, so a formally empty shell has one too.", "What a shell has below the lowest energy that is counted, as in the 2s bands of N, O and F, is left out, so its count can be short.", "Energies are from the valence-band top, and states are counted down to −12 eV. A shell may have gaps between its marks, so its centre is a mean and needn't be a level. Weight in a distant band can pull a mark far out, and the centre too.", "The shares of the highest filled and the lowest empty state are means over any states that are degenerate with them. Those within 0.3 eV can differ, since a flatter band nearby can outweigh that state.", "The rest of the states lies in shells that aren't named, such as most elements' outer s, or in no orbital, as between the atoms."], "caution": "The crystal's structure or ground state is in some doubt; see the notes after the results.", "structure": {"cell": {"a": 6.666, "b": 8.086, "c": 9.092, "alpha": 84.48, "beta": 84.21, "gamma": 67.11}, "sites": [["C", "2i", 0.0268, 0.1868, 0.069], ["C", "2i", 0.0345, 0.5899, 0.1895], ["C", "2i", 0.0414, 0.0676, 0.199], ["C", "2i", 0.1721, 0.3248, 0.8647], ["C", "2i", 0.1765, 0.7265, 0.9916], ["C", "2i", 0.2056, 0.4633, 0.645], ["C", "2i", 0.1993, 0.0084, 0.296], ["C", "2i", 0.2082, 0.2142, 0.991], ["C", "2i", 0.2156, 0.6131, 0.119], ["C", "2i", 0.3788, 0.0692, 0.3111], ["H", "2i", 0.089, 0.9817, 0.7782], ["H", "2i", 0.2374, 0.5843, 0.6129], ["H", "2i", 0.2519, 0.3701, 0.5566], ["H", "2i", 0.3707, 0.147, 0.0282], ["H", "2i", 0.377, 0.5521, 0.1597], ["H", "2i", 0.3499, 0.1966, 0.2485], ["H", "2i", 0.3845, 0.0894, 0.427], ["H", "2i", 0.4609, 0.0286, 0.7247], ["O", "2i", 0.0274, 0.8262, 0.4183], ["O", "2i", 0.0242, 0.4877, 0.3136], ["O", "2i", 0.3189, 0.3733, 0.7742], ["O", "2i", 0.3374, 0.8044, 0.4898], ["N", "2i", 0.1851, 0.8722, 0.4076], ["F", "2i", 0.3491, 0.7554, 0.921]], "relaxed_in": "r²SCAN+rVV10", "starting_structure": "a measured one from the Crystallography Open Database"}, "values": {"filled_shells": {"C 2p": {"electrons_per_atom": 2.6, "centre_eV": -5.74, "lower_mark_eV": -9.8, "upper_mark_eV": -1.6}, "H 1s": {"electrons_per_atom": 0.6, "centre_eV": -5.94, "lower_mark_eV": -9.0, "upper_mark_eV": -3.3}, "O 2p": {"electrons_per_atom": 4.3, "centre_eV": -4.7, "lower_mark_eV": -9.2, "upper_mark_eV": -1.6}, "N 2p": {"electrons_per_atom": 1.9, "centre_eV": -8.25, "lower_mark_eV": -9.2, "upper_mark_eV": -6.3}, "F 2p": {"electrons_per_atom": 5.1, "centre_eV": -6.69, "lower_mark_eV": -9.6, "upper_mark_eV": -4.1}}, "shares_within_0.3_eV_of_the_valence_band_top_percent": {"C 2p": 56, "O 2p": 34, "H 1s": 5, "F 2p": 2, "N 2p": 1, "the rest": 2}, "shares_within_0.3_eV_of_the_conduction_band_bottom_percent": {"C 2p": 39, "O 2p": 36, "N 2p": 20, "H 1s": 1, "F 2p": 1, "the rest": 3}, "shares_of_the_highest_filled_state_percent": {"C 2p": 54, "O 2p": 36, "H 1s": 5, "F 2p": 2, "N 2p": 1, "the rest": 2}, "shares_of_the_lowest_empty_state_percent": {"C 2p": 40, "O 2p": 36, "N 2p": 20, "F 2p": 1, "H 1s": 1, "the rest": 2}}, "ground_state": {"method": "r²SCAN+rVV10", "program": "our DFT code", "energy_above_hull_meV_per_atom": 433, "magnetic_order": "none"}, "notes_on_the_results": {"notes": ["The remaining notes are on the crystal's structure and ground state.", "Its volume ends 8% smaller than in the measured structure from which it began. The calculation leaves out thermal and zero-point expansion.", "In our tests on crystals of molecules, so narrow a gap in r²SCAN+rVV10 was typically 25 to 40% narrower than HSE06's, which may itself be too narrow."]}, "run_times": {"this_property": ["Our DFT code, r²SCAN+rVV10 single point with density of states (48 atoms, 48 k-points, 432-point k-mesh for the density of states): 97 s on 16 vCPUs (Intel Xeon)."]}}